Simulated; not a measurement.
{"formula": "VB2", "space_group": "P6/mmm", "property": "the elastic constants, and the bulk, shear and Young's moduli", "method": {"name": "small strains, starting from the crystal as relaxed in MS2", "program": "VASP 6.6.1", "run_in": "MS2", "as_run": ["VASP strained the relaxed crystal, in MS2."], "in_general": "The cell is strained slightly along each independent direction, its atoms are relaxed, and the elastic constants are read from the stresses, in the ground state's own method and magnetic order. The moduli are Hill's means for a dense polycrystal at 0 K. They say how a perfect crystal gives at first, and nothing of when it yields or breaks. Our DFT code, VASP or ABINIT gives the forces and stresses, and our own scripts fit the constants to them. Outside our DFT code they also relax the atoms, and they correct VASP's stress for its cutoff."}, "notes": ["VASP strained the relaxed crystal, in MS2."], "values": {"bulk_modulus_in_GPa": 299, "shear_modulus_in_GPa": 262, "Young's_modulus_in_GPa": 608}, "structure": {"cell": {"a": 2.973, "c": 3.029}, "sites": [["V", "1a", 0, 0, 0], ["B", "2d", "1/3", "2/3", 0.5]], "relaxed_in": "MS2", "starting_structure": "a measured one from the Crystallography Open Database"}, "notes_on_the_results": {"notes": ["Elastic constants in GPa (atoms relaxed under strains of about 2%, x along a and y in the plane of a and b): C₁₁ = 737, C₁₂ = 118, C₁₃ = 130, C₃₃ = 504, C₄₄ = 241.", "A polycrystal, by Hill's mean: bulk modulus 299 GPa, shear modulus 262 GPa, Young's modulus 608 GPa, Poisson's ratio 0.16."]}, "run_times": {"this_calculation": ["The learned potential PET-OMat, finite-difference Hessian to precondition DFT's relaxation, 4 runs (3 atoms): 1 to 12 s each on 4 vCPUs (AMD EPYC), summing to 26 s.", "VASP, MS2 relaxation in a fixed cell for the elastic constants, 4 runs (3 atoms, 15,000 k-points): from 80 s (1 step) to 22 min (3 steps) on 16 vCPUs, summing to 33 min.", "Together these used 8.7 vCPU-hours."]}}